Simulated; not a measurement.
{"formula": "Ca11Mg9Zn4", "space_group": "Cmmm", "property": "relaxed structure and formation energy", "method": {"name": "r²SCAN", "program": "dft", "known_error": "On alloys and other crystals with few anions or none in our tests, it missed measured formation enthalpies by 0.05 eV per atom and volumes by 1.5% on average. Its competing phases and elements may have used any of our builds. Put on one zero, their energies agreed within 0.13 meV per atom in nine of ten, but about one magnetic run in fifty ended in another state."}, "notes": ["A learned potential took the relaxation's first steps, and DFT finished it. No distortion of lower symmetry was looked for, except any that an order of spins or orbitals brings, so the crystal may be unstable against one.", "The hull is built from a list of measured and predicted phases of these elements, in the same method. Most of those were relaxed by a learned potential and then loosely by DFT, which in a few left the potential's cell as it was.", "The states at the Fermi level are averaged over about 0.1 eV.", "A label such as Ca1 counts that element's sites, in the structure's order.", "The formation energy is relative to fcc Ca, hcp Mg and hcp Zn.", "Our list of phases has no other structure of this formula, so none was compared."], "structure": {"cell": {"a": 15.339, "b": 23.257, "c": 3.866}, "sites": [["Ca", "2a", 0, 0, 0], ["Ca", "4g", 0.3036, 0, 0], ["Ca", "4i", 0, 0.159, 0], ["Ca", "4i", 0, 0.3692, 0], ["Ca", "8p", 0.2431, 0.1711, 0], ["Mg", "2c", 0.5, 0, 0.5], ["Mg", "8q", 0.1041, 0.2639, 0.5], ["Mg", "8q", 0.1487, 0.0708, 0.5], ["Zn", "8q", 0.148, 0.4019, 0.5]], "relaxed_in": "r²SCAN", "before_relaxation": {"source": "a calculated one from the Alexandria database", "space_group": "Cmmm", "cell": {"a": 15.146, "b": 23.494, "c": 3.885}, "sites": [["Ca", "2a", 0, 0, 0], ["Ca", "4g", 0.3015, 0, 0], ["Ca", "4i", 0, 0.1582, 0], ["Ca", "4i", 0, 0.3675, 0], ["Ca", "8p", 0.2441, 0.1711, 0], ["Mg", "2c", 0.5, 0, 0.5], ["Mg", "8q", 0.1037, 0.2612, 0.5], ["Mg", "8q", 0.1478, 0.0709, 0.5], ["Zn", "8q", 0.1482, 0.4036, 0.5]]}}, "values": {"formation_energy_eV_per_atom": -0.117, "energy_above_hull_meV_per_atom": 42, "cohesive_energy_eV_per_atom": 1.96, "band_gap_eV": 0.0, "states_at_fermi_level_per_eV_per_atom": 0.81, "unenhanced_sommerfeld_coefficient_mJ_per_K2_per_mol_of_atoms": 1.92, "density_g_per_cm3": 2.22, "volume_Å3_per_atom": 28.73, "magnetic_order": "none", "dimensions_of_bonding": 3, "is_polar": false, "nearest_neighbours_Å": {"Ca–Zn": 3.07, "Mg–Zn": 3.18, "Ca–Mg": 3.36}, "neighbours": {"Ca1": "8 Mg at 3.41 Å and 4 Ca (2 at 3.70 and 2 at 3.87 Å) [cuboctahedron]", "Ca2 and Ca4": "4 Zn at 3.08 Å and 6 Mg at 3.48 to 3.60 Å", "Ca3": "8 Mg (4 at 3.50 and 4 at 3.63 Å) and 5 Ca (1 at 3.70, 2 at 3.74 and 2 at 3.87 Å)", "Ca5": "2 Zn at 3.07 Å, 6 Mg (2 at 3.36, 2 at 3.39 and 2 at 3.60 Å) and 4 Ca (1 at 3.68, 1 at 3.74 and 2 at 3.87 Å)", "Mg1": "4 Zn at 3.22 Å and 8 Ca (4 at 3.58 and 4 at 3.60 Å)", "Mg2 and Mg3": "1 Mg at 3.19 to 3.29 Å, 1 Zn at 3.18 to 3.28 Å and 8 Ca at 3.36 to 3.63 Å", "Zn": "6 Ca (2 at 3.07 and 4 at 3.08 Å) and 3 Mg (1 at 3.18, 1 at 3.22 and 1 at 3.28 Å)"}, "shortest_distances_of_other_pairs_Å": {"Zn–Zn": 3.87}, "lowest_mixture_of_other_formulas": [{"formula": "CaMg2", "space_group": "P6_3/mmc", "share_of_atoms": 0.562, "formation_energy_eV_per_atom": -0.131, "structure_is_from": "the Materials Project"}, {"formula": "Ca5Zn3", "space_group": "I4/mcm", "share_of_atoms": 0.417, "formation_energy_eV_per_atom": -0.191, "structure_is_from": "the Materials Project"}, {"formula": "CaZn", "space_group": "Pnma", "share_of_atoms": 0.021, "formation_energy_eV_per_atom": -0.252, "structure_is_by_analogy": true}], "energy_above_that_mixture_meV_per_atom": 42}, "notes_on_the_results": {"notes": ["No moments survive from a start with parallel spins."]}, "run_times": {"relaxation_and_ground_state": ["The learned potential PET-MAD, first guess at the structure, which DFT may not use (24 atoms): 12 s on 4 vCPUs (AMD EPYC).", "r²SCAN single point (24 atoms, 18 k-points, spin-polarised): 89 s on 4 vCPUs (Intel Xeon).", "r²SCAN single point, 3 runs (24 atoms): from 11 s (56 k-points, light settings) to 39 s (56 k-points, spin-polarised, light settings) on 16 vCPUs, summing to 74 s.", "r²SCAN relaxation, 2 runs (24 atoms): 56 s (64 k-points, 7 steps) and 70 s (168 k-points, 5 steps) on 16 vCPUs (Intel Xeon).", "r²SCAN single point with band energies (24 atoms, 64 k-points, bands at 72 k-points): 21 s on 16 vCPUs (AMD EPYC).", "Together these used 66 vCPU-minutes."]}}